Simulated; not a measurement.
{"formula": "Ag2CdGeTe2Se2", "space_group": "Fmm2", "property": "quasiparticle band gap", "method": {"name": "G₀W₀ from HSE06 with the DFT code's correction for the incomplete basis, without phonons or spin–orbit coupling", "program": "The DFT code, with the basis correction from", "known_error": "In our tests on 27 compounds of Ag, G₀W₀ from HSE06 with the basis correction and the self-energy's diagonal alone missed 14 measured band gaps by 0.3 eV on average (by 11% in the median) and by 0.8 at worst, and was too wide in 13 and too narrow in 1. It lay from 0.01 eV above to 1.25 eV above the 13 measured optical gaps, which excitons can lower, and differed from them by 20% in the median. Spin–orbit coupling was included in 1 of those tests."}, "notes": ["Spin–orbit coupling on Te can narrow the gap by tenths of an eV or more where its p or d states form a band edge, above all a degenerate one.", "The remaining notes are on the crystal's structure and ground state.", "r²SCAN+rVV10 puts Cu's and Ag's filled d levels too high, so such a compound's gap is typically 0.6 to 1.1 eV too narrow, and can close."], "values": {"band_gap_eV": 0.8, "gap_type": "direct", "valence_top_at": "Γ", "conduction_bottom_at": "Γ", "least_direct_gap_eV": 0.8, "numerical_error_eV": 0.26, "quasiparticle_weight_at_valence_top": 0.75, "quasiparticle_weight_at_conduction_bottom": 0.77, "gap_between_the_same_states_in_HSE06_eV": 0.48, "gap_between_the_same_states_with_bare_exchange_eV": 5.4, "band_gap_with_spin_orbit_eV": null}, "structure": {"cell": {"a": 8.509, "b": 8.783, "c": 12.304}, "sites": [["Ag", "8b", 0.25, 0.25, 0], ["Cd", "4a", 0, 0, 0.228], ["Ge", "4a", 0, 0, 0.7314], ["Te", "8c", 0, 0.2349, 0.8582], ["Se", "8d", 0.2265, 0, 0.6141]], "relaxed_in": "r²SCAN+rVV10", "starting_structure": "a calculated one from the Open Quantum Materials Database"}, "ground_state": {"method": "r²SCAN+rVV10", "program": "dft", "energy_above_hull_meV_per_atom": 44, "band_gap_eV": 0.0, "band_gap_with_spin_orbit_eV": 0.0, "magnetic_order": "none"}, "notes_on_the_results": {"notes": ["On 64 k-points, with the screening and the empty bands cut off at 100 eV, G₀W₀'s gap is an unconverged 0.63 eV between the final edge states. Extrapolating the mesh, from 32 and 64 points, changes that by +0.06 eV. The DFT code's own correction for the incomplete basis, taken from two further runs on that finer mesh, one without it and one with it and with the program's own choice of bands and screening cutoff, changes it by +0.11 eV. The numerical error is about ±0.26 eV, mostly from the basis. The basis's share of that error isn't measured for this crystal, but is taken as 40% of the correction, and at least 0.25 eV.", "The compact d levels of Ag converge very slowly with the basis in GW, so where they form a band edge, the gap rests on the DFT code's correction for that basis, and may be off by a few tenths of an eV.", "The gap with spin–orbit coupling isn't given. The coupling's effect is taken from r²SCAN's band edges, and without a hybrid the crystal has hardly any gap.", "As is usual, this G₀W₀ takes only the self-energy's diagonal, and linearises the quasiparticle equation. The weights Z are from the runs without the basis correction.", "The DFT code gives the quasiparticle levels and their correction for the basis, and our own scripts extrapolate them in k-points and interpolate them onto a denser mesh of k-points."]}, "run_times": {"this_property": ["G₀W₀@HSE06 quasiparticle energies with their ground state (8 atoms, 32 k-points, 590 bands, 100 eV screening cutoff): 46 s on 16 vCPUs (AMD EPYC).", "G₀W₀@HSE06 quasiparticle energies with their ground state (8 atoms, 4×4×4 k-mesh, 590 bands, 100 eV screening cutoff): 75 s on 60 vCPUs (Intel Xeon).", "r²SCAN+rVV10 single point with band energies (8 atoms, 200 k-points, bands at 4 k-points): 25 s on 4 vCPUs (AMD EPYC).", "G₀W₀@HSE06 quasiparticle energies without the basis correction, with their ground state (8 atoms, 4×4×4 k-mesh, 590 bands, 100 eV screening cutoff): 12 min on 4 vCPUs (Intel Xeon).", "G₀W₀@HSE06 quasiparticle energies with the basis correction, with their ground state (8 atoms, 4×4×4 k-mesh, 370 bands, 100 eV screening cutoff): 9.2 min on 4 vCPUs (Intel Xeon).", "r²SCAN single point, 2 runs (8 atoms): 11 s (45 k-points) and 34 s (400 k-points) on 4 vCPUs (AMD EPYC).", "r²SCAN single point with band energies, 2 runs (8 atoms, 200 k-points): 22 s (bands at 193 k-points) and 29 s (bands at 550 k-points) on 16 vCPUs (AMD EPYC).", "r²SCAN single point with band energies, 2 runs (8 atoms, 200 k-points): 14 s (bands at 12 k-points) and 33 s (bands at 15 k-points) on 4 vCPUs.", "Together these used 3.2 vCPU-hours."]}}